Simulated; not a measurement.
{"formula": "SrZrSe3", "space_group": "Pnma", "property": "Seebeck coefficient against doping and temperature", "of": {"carriers": "electrons"}, "method": {"name": "Boltzmann equation at a constant relaxation time, on HSE06's bands with spin–orbit coupling, as our own script fitted them to its levels and r²SCAN's", "program": "The DFT code and BoltzTraP2 26.3.1", "known_error": "In our tests on 16 doped crystals with gaps under 1 eV in r²SCAN, it missed 66 measured coefficients by 20 μV/K in the median, and nine in ten by under 70. Our checks add no k-points between the lines that a note describes, so a value can occasionally be off by several times what they show, above all where many bands cross near an edge, as in a supercell."}, "notes": ["Each mass is that of one parabolic band with as many electrons and the same conductivity or Seebeck coefficient. Those are of the electrons alone, and count the undoped crystal's own among them.", "While one sign of carrier conducts, the coefficient depends on how the relaxation time changes with energy, and not on its length. The second set of values has scattering in proportion to the density of states, which in doped crystals missed measurements by more, nearly always falling short, and sometimes had the wrong sign.", "The highest power factor is sought among the dopings of 10¹⁷ to 10²¹ per cm³ that give the coefficient the carriers' own sign, and leave the Fermi level within 0.5 eV of the gap.", "Doping only moves the Fermi level in the static crystal's bands, which is crude at 10²¹ per cm³. Phonon drag and polarons are left out, and whether the crystal can be so doped or so heated isn't calculated."], "caution": "Some of these results are doubtful; see the notes after them.", "values": {"net_doping_per_cm3": [1e+18, 1e+19, 1e+20, 1e+21], "seebeck_coefficient_microvolt_per_K": {"300 K": [-436, -243, -88, -17], "600 K": [-527, -333, -154, -35], "900 K": [-285, -381, -200, -54]}, "seebeck_coefficient_with_scattering_by_density_of_states_microvolt_per_K": {"300 K": [-386, -196, -52, -6], "600 K": [-469, -277, -101, -18], "900 K": [-167, -318, -142, -27]}, "seebeck_coefficient_by_axis_microvolt_per_K": {"a": {"300 K": [-435, -242, -88, -1], "600 K": [-524, -334, -155, -11], "900 K": [-86, -371, -196, -28]}, "b": {"300 K": [-437, -244, -89, -23], "600 K": [-532, -337, -158, -45], "900 K": [-384, -390, -207, -65]}, "c": {"300 K": [-431, -238, -78, 37], "600 K": [-508, -313, -124, 58], "900 K": [-281, -342, -152, 54]}}, "conductivity_over_relaxation_time_1e18_per_ohm_m_s": {"300 K": [0.053, 0.53, 4.9, 32], "600 K": [0.05, 0.49, 4.7, 31], "900 K": [0.08, 0.46, 4.3, 29]}, "conductivity_over_relaxation_time_by_axis_1e18_per_ohm_m_s": {"a": {"300 K": [0.037, 0.37, 3.5, 22], "600 K": [0.035, 0.34, 3.3, 20], "900 K": [0.071, 0.32, 3.0, 18]}, "b": {"300 K": [0.1, 1.0, 9.6, 71], "600 K": [0.096, 0.96, 9.2, 70], "900 K": [0.14, 0.91, 8.7, 68]}, "c": {"300 K": [0.021, 0.2, 1.8, 2.4], "600 K": [0.018, 0.17, 1.5, 2.5], "900 K": [0.024, 0.14, 1.2, 2.5]}}, "undoped_seebeck_coefficient_microvolt_per_K": {"300 K": 167, "600 K": 51, "900 K": 14}, "undoped_seebeck_coefficient_with_scattering_by_density_of_states_microvolt_per_K": {"300 K": 505, "600 K": 213, "900 K": 111}, "undoped_seebeck_coefficient_by_axis_microvolt_per_K": {"a": {"300 K": 640, "600 K": 334, "900 K": 234}, "b": {"300 K": -206, "600 K": -157, "900 K": -140}, "c": {"300 K": 132, "600 K": null, "900 K": null}}, "undoped_conductivity_over_relaxation_time_1e18_per_ohm_m_s": {"300 K": 1.7e-06, "600 K": 0.004, "900 K": 0.067}, "undoped_conductivity_over_relaxation_time_by_axis_1e18_per_ohm_m_s": {"a": {"300 K": 2e-06, "600 K": 0.0046, "900 K": 0.076}, "b": {"300 K": 2.5e-06, "600 K": 0.006, "900 K": 0.11}, "c": {"300 K": 6.5e-07, "600 K": 0.0014, "900 K": 0.02}}, "undoped_carriers_of_each_sign_per_cm3": {"300 K": 14000000000000.0, "600 K": 3.6e+16, "900 K": 7.1e+17}, "fermi_level_above_the_conduction_band_bottom_eV": {"300 K": [-0.07, 0.0, 0.11, 0.43], "600 K": [-0.19, -0.07, 0.09, 0.43], "900 K": [-0.31, -0.15, 0.05, 0.42]}, "conductivity_mass_in_electron_masses": {"300 K": [0.53, 0.53, 0.57, 0.88], "600 K": [0.57, 0.57, 0.6, 0.92], "900 K": [0.62, 0.62, 0.66, 0.96]}, "seebeck_mass_in_electron_masses": {"300 K": [0.64, 0.64, 0.66, 0.56], "600 K": [0.66, 0.66, 0.68, 0.58], "900 K": [0.68, 0.68, 0.69, 0.61]}, "highest_power_factor_over_relaxation_time_1e10_W_per_m_K2_s": {"300 K": 4.1, "600 K": 11, "900 K": 18}, "doping_at_that_power_factor_per_cm3": {"300 K": 4e+19, "600 K": 1e+20, "900 K": 2e+20}, "seebeck_coefficient_at_that_power_factor_microvolt_per_K": {"300 K": -133, "600 K": -136, "900 K": -152}, "gap_of_these_bands_eV": 0.69}, "structure": {"cell": {"a": 8.955, "b": 3.968, "c": 14.495}, "sites": [["Sr", "4c", 0.0619, 0.25, 0.1782], ["Zr", "4c", 0.3293, 0.25, 0.9429], ["Se", "4c", 0.2082, 0.25, 0.7813], ["Se", "4c", 0.3398, 0.25, 0.5139], ["Se", "4c", 0.4815, 0.25, 0.108]], "relaxed_in": "r²SCAN+rVV10", "starting_structure": "a calculated one from the Materials Project"}, "ground_state": {"method": "r²SCAN+rVV10", "program": "dft", "energy_above_hull_meV_per_atom": 0, "magnetic_order": "none"}, "notes_on_the_results": {"notes": ["The bands are r²SCAN's, corrected by a fit to HSE06's own levels at 36 k-points. Near the edges the fit misses a point that is left out of it by about 1 meV, on average.", "The bands have a gap of 0.69 eV, against a gap of 0.37 eV in r²SCAN with spin–orbit coupling. HSE06 was made self-consistent on a thin k-mesh, which can widen a narrow gap by about 0.05 eV.", "The sums count the calculated bands' states within 1.2 eV of the band edges, with BoltzTraP2's limit on the Fermi function's argument (fd._FD_XMAX) set to 60. For the second set, our script finds the mean squared velocity at each energy in bins of 0.005 meV, on up to eight randomly shifted k-meshes.", "BoltzTraP2 interpolated the bands from 301 k-points that symmetry leaves distinct, and misses further points near the edges by about 1 meV. The crystal's lattice planes lie up to 14.5 Å apart, so each k-point near a band edge was put on a line of 16 across the zone, at right angles to those planes. As a check, the sums were repeated with lines of half as many, and with a Fourier series that is smoother from one line to the next, each time with other random shifts. That changes the given tables of Seebeck coefficients and conductivities by 5% or less, with a coefficient's size taken as at least 86 μV/K and at most 500. Any that it changes by over 5%, or doesn't give, is null, as is an axis's coefficient wherever its conductivity is. So is any mass or power factor that rests on one, or itself changes by over 10%, or whose best doping isn't settled.", "The undoped crystal's own electrons and holes change the coefficient by 10 μV/K or more up to 10¹⁸ per cm³ at 900 K, and the second set's often at heavier doping and lower temperature too. Those values hang on the gap, and on giving electrons and holes the same relaxation time.", "The undoped values hang on the gap, and the coefficient above all on the assumption that electrons and holes have the same relaxation time. At 300 and 600 K they hold only for a perfect crystal, since a real one's defects can outnumber so few carriers.", "The values without an axis are for grains of all orientations side by side. It can conduct under 5% as well along c as it does at best, so the coefficient there is of little use, and a few carriers of the other sign can set it.", "The remaining notes are on the crystal's structure and ground state.", "In r²SCAN+rVV10, a gap as narrow as this crystal's is often half the real one, or less."]}, "run_times": {"this_property": ["r²SCAN single point, 2 runs (20 atoms): 16 s (20 k-points) and 39 s (84 k-points) on 4 vCPUs (AMD EPYC).", "r²SCAN single point with band energies (20 atoms, 48 k-points, bands at 81 k-points): 24 s on 16 vCPUs (AMD EPYC).", "r²SCAN single point with band energies (20 atoms, 48 k-points, bands at 4 k-points): 22 s on 4 vCPUs (AMD EPYC).", "r²SCAN+SOC single point with band energies, 5 runs (20 atoms, 42 k-points): from 57 s (bands at 24 k-points) to 2.3 min (bands at 54 k-points) on 16 vCPUs (Intel Xeon), summing to 7.1 min.", "Gaussian-process model of a hybrid's correction to the bands, 3 runs: 1 s each on 4 vCPUs (AMD EPYC), summing to 3 s.", "HSE06+SOC single point with band energies, 5 runs (20 atoms, 10 k-points, bands at 6 k-points, light settings): 2.4 to 3.9 min each on 32 vCPUs (Intel Xeon), summing to 17 min.", "r²SCAN+SOC single point with band energies, 4 runs (20 atoms, 42 k-points): from 74 s to 3.5 min (both of those: bands at 50 k-points) on 16 vCPUs (Intel Xeon), summing to 9.3 min.", "BoltzTraP2, band interpolation and Boltzmann transport, 3 runs (20 atoms, 10 bands): from 5 s (165 irreducible k-points) to 9 s (301 irreducible k-points) on 4 vCPUs (AMD EPYC), summing to 22 s.", "Together these used 13 vCPU-hours."]}}